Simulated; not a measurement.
{"formula": "LuCr4Am3O12", "space_group": "Pm", "property": "effective masses", "method": {"name": "r²SCAN+U without spin–orbit coupling or phonons, as the bare bands' conductivity masses, averaged over each edge's carriers at 300 K", "program": "The DFT code and BoltzTraP2 26.3.1"}, "notes": ["A carrier's mass is the harmonic mean over directions.", "The distance to the next band is the least at one k-point, among the states within 0.1 eV of the edge.", "r²SCAN puts lutetium's filled 4f level too high, so it may form the valence top here or mix into it, where a real crystal's doesn't.", "The moments are held in their order, which a real crystal may have lost at 300 K. Another order, even of nearly the same energy, can halve or double a heavy mass.", "Values are capped at 50 mₑ. A heavier mass is only rough, and the interpolation's noise can make it far too light.", "These masses can depend strongly on the U, and with the same U two codes differed by a quarter in one of our tests. Real carriers in such a crystal may hop as small polarons, which are left out.", "In reality an actinide's 5f bands are much changed by spin–orbit coupling and by correlation, which are left out, so the figures for any edge that is made of them are only a rough guide.", "The remaining notes are on the crystal's structure and ground state.", "Nearly all the compounds of Am from which the hull is built are copies of like elements' compounds, so a missing competing phase is likelier than usual.", "A partly filled 5f shell has several states in r²SCAN, and a calculation can end in one that is up to 0.1 eV per atom above the lowest, with another gap and another ranking of the magnetic orders. In our tests against measurement, r²SCAN bound trivalent americium too weakly, by about 0.8 eV for each Am atom, and tetravalent by 0.4. So it can make americium divalent where it really isn't.", "The ground state's moments on americium are the spins alone, without the orbital moments that spin–orbit coupling brings. In trivalent americium, the usual kind, the orbital moment cancels the spin, so americium may really have no moment.", "r²SCAN puts the filled 5f levels of americium too high and the empty ones too low, so the real gap may be much wider than r²SCAN's, as it was by 1.5 to 2 eV in our tests of three dioxides.", "With spin–orbit coupling a gap in r²SCAN+U is usually too narrow, so it needn't be nearer the real one than the gap without.", "r²SCAN+U can choose the wrong magnetic order, or give one to a crystal that really has none."], "caution": "Some of these results are doubtful; see the notes after them.", "structure": {"cell": {"a": 5.338, "b": 7.666, "c": 5.51, "beta": 90}, "sites": [["Lu", "1a", 0.0108, 0, 0.004], ["Cr", "2c", 0.022, 0.2474, 0.5656], ["Cr", "2c", 0.5197, 0.246, 0.0681], ["Am", "1a", 0.5294, 0, 0.5172], ["Am", "1b", 0.0289, 0.5, 0.1104], ["Am", "1b", 0.5141, 0.5, 0.6136], ["O", "1a", 0.1031, 0, 0.6085], ["O", "1a", 0.4129, 0, 0.0868], ["O", "1b", 0.6008, 0.5, 0.0513], ["O", "1b", 0.9415, 0.5, 0.5415], ["O", "2c", 0.2166, 0.2887, 0.8692], ["O", "2c", 0.3311, 0.2868, 0.374], ["O", "2c", 0.7218, 0.2064, 0.7704], ["O", "2c", 0.8338, 0.1961, 0.257]], "relaxed_in": "r²SCAN+U (U = 1 eV on Cr)", "starting_structure": "a guess, made by putting other elements into another crystal's structure, with its cell estimated from like compounds, by learned potentials and a fit to DFT's volumes"}, "values": {"electron_mass_mₑ": 10, "electron_masses_by_direction_mₑ": {"along b": 6.7, "along a": 7.1, "along c": "over 50"}, "electron_density_of_states_mass_mₑ": 8.1, "effective_density_of_conduction_states_at_300_K_per_cm3": 5.7e+20, "distance_to_the_next_conduction_band_of_its_spin_eV": 0.04, "hole_mass_mₑ": 9.0, "hole_masses_by_direction_mₑ": {"along b": 6.0, "along a": 6.0, "along c": "over 50"}, "hole_density_of_states_mass_mₑ": 7.2, "effective_density_of_valence_states_at_300_K_per_cm3": 4.9e+20, "distance_to_the_next_valence_band_of_its_spin_eV": 0.03}, "ground_state": {"method": "r²SCAN+U", "program": "dft", "energy_above_hull_meV_per_atom": 13, "magnetic_order": "antiferromagnetic", "kind_of_order_is_decided_in_this_method": false}, "notes_on_the_results": {"notes": ["Electrons: 6.73 mₑ along b, 7.14 along a and 1800 along c, with a harmonic mean of 10.4. Their density-of-states mass, with all bands and valleys, is 8.06 mₑ. At the edge's own wavevector, the next band of its spin lies 0.06 eV higher. Among the states within 0.1 eV of the edge, that vertical distance falls to about 0.04 eV.", "Holes: 6.03 mₑ along b, 6.05 along a and 2000 along c, with a harmonic mean of 9.05. Their density-of-states mass, with all bands and valleys, is 7.21 mₑ. At the edge's own wavevector, the next band of its spin lies 0.15 eV lower. Among the states within 0.1 eV of the edge, that vertical distance falls to about 0.03 eV.", "The gap of these bands, 0.48 eV, is well under HSE06's, 3.04, so their edges may be other states than the real ones, or have other shapes.", "The real crystal may be a metal, without these band edges.", "The magnetic cell is twice as large as the crystal's primitive cell. That folds the bands, so the next band can be the same one, brought from another wavevector.", "The remaining notes are on the crystal's structure and ground state.", "The magnetic order is undecided, since the lowest states are too close to rank with confidence.", "The ground state's band edges weren't searched for again with spin–orbit coupling, so its gap with that may be too wide."], "on_the_method": {"known_error": "We have no test on magnets or on bands as narrow as its electrons' and holes', whose masses depend strongly on the functional and the U, and whose real carriers often hop as small polarons."}}, "run_times": {"this_property": ["r²SCAN+U single point with band energies, 6 runs (40 atoms, 96 k-points, spin-polarised): from 7.2 min (bands at 40 k-points) to 49 min (bands at 160 k-points) on 16 vCPUs (Intel Xeon), summing to 2.1 h.", "BoltzTraP2, band interpolation and Boltzmann transport (40 atoms, 24 bands, 233 irreducible k-points): 6 s on 4 vCPUs (Intel Xeon).", "Together these used 33 vCPU-hours."]}}